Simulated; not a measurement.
{"formula": "SrHgO2", "space_group": "R-3m", "property": "lattice thermal conductivity", "of": {"temperature_K": 600}, "method": {"name": "the phonons' Boltzmann equation with three-phonon, four-phonon and isotope scattering, and wave-like tunnelling between branches, on forces from r²SCAN", "program": "The DFT code, phono3py 4.13 and FourPhonon 1.3, with our own scripts for the force constants", "known_error": "In our test of r²SCAN near 300 K on 7 crystals with such strongly damped phonons, it was typically a factor of 1.4 from the measured value, and mostly too low."}, "notes": ["The conductivity is a mean over directions, for the perfect lattice as it is at 0 K, whether or not that survives to this temperature.", "The force constants were fitted to the forces in 108 randomly displaced supercells, with Born charges found by perturbation theory with r²SCAN.", "The strongest bonds set the cubic forces' share, which says little of a loosely held atom.", "The carriers' medians are weighted by the heat that each mode carries, and that of the free path needn't be the product of the other two. These medians follow whichever modes still carry the heat, so more scattering can raise them.", "Branches are counted from the lowest at each wavevector.", "The phonons' mesh has 3,249 wavevectors, and a listed mode's share of the heat is that of all its equivalent wavevectors together. The modes nearest Γ also stand for the longer waves that the mesh misses, so their shares, and those of the lowest frequencies, depend on the mesh. The four-phonon rates are sampled at random, so the lifetime and share of a mode that is scattered mostly that way can be far off.", "Tunnelling between branches is in the conductivity, and is left out of the shares of the heat and of the medians.", "Wavevectors q are in the reciprocal axes of the conventional cell.", "The values leave out spin–orbit coupling.", "The remaining notes are on the crystal's structure and ground state.", "A measured crystal that otherwise matches it is reported with a distortion to a lower symmetry, which the calculated one lacks.", "The gap in r²SCAN is typically 20 to 30% too narrow, by our tests."], "caution": "Some of these results are doubtful; see the notes after them.", "values": {"conductivity_W_per_m_K": 5.3, "conductivity_by_axis_W_per_m_K": {"a": 4.3, "b": 4.3, "c": 7.2}, "isotopically_pure_conductivity_W_per_m_K": 5.3, "conductivity_in_100_nm_grains_W_per_m_K": 3.6, "conductivity_by_axis_within_one_100_nm_grain_W_per_m_K": {"a": 3.0, "b": 3.0, "c": 5.0}, "frequency_below_which_heat_is_carried_in_100_nm_grains_cm-1": {"50%": 50, "90%": 141}, "percent_of_heat_by_the_lowest_three_branches_in_100_nm_grains": 73, "lattice_thermal_diffusivity_mm2_per_s": 2.7, "isochoric_heat_capacity_MJ_per_m3_K": 1.96, "heat_carriers": {"median_free_path_nm": 30, "median_speed_km_per_s": 2.1, "median_lifetime_ps": 15, "percent_of_heat_capacity_that_carries_half_the_heat": 2.0}, "frequency_below_which_heat_is_carried_cm-1": {"50%": 39, "90%": 125}, "percent_of_heat_by_frequency_cm-1": {"0 to 20": 16, "20 to 40": 36, "40 to 60": 18, "60 to 80": 11, "80 to 100": 5, "100 to 120": 4, "120 to 140": 4, "140 to 160": 2, "160 to 180": 1, "over 180": 4}, "percent_of_heat_by_branch": {"1": 28, "2": 26, "3": 26, "4": 6, "5": 7, "6": 2, "7 to 12": 4}, "modes_that_carry_the_most_heat": [{"branch": 3, "at": "q = (1/19, 0, 0)", "equivalent_wavevectors": 6, "frequency_cm-1": 18, "speed_km_per_s": 3.2, "lifetime_ps": 120, "percent_of_heat": 4.1}, {"branch": 3, "at": "q = (1/19, 0, 1/3)", "equivalent_wavevectors": 6, "frequency_cm-1": 33, "speed_km_per_s": 5.0, "lifetime_ps": 31, "percent_of_heat": 2.3}, {"branch": 3, "at": "q = (0, 1/19, 1/3)", "equivalent_wavevectors": 6, "frequency_cm-1": 33, "speed_km_per_s": 4.9, "lifetime_ps": 29, "percent_of_heat": 2.1}, {"branch": 2, "at": "q = (1/19, 1/19, 1/3)", "equivalent_wavevectors": 12, "frequency_cm-1": 23, "speed_km_per_s": 2.2, "lifetime_ps": 90, "percent_of_heat": 2.1}, {"branch": 2, "at": "q = (1/19, 0, 0)", "equivalent_wavevectors": 6, "frequency_cm-1": 10, "speed_km_per_s": 1.8, "lifetime_ps": 140, "percent_of_heat": 1.4}, {"branch": 3, "at": "q = (1/19, 1/19, 1/3)", "equivalent_wavevectors": 12, "frequency_cm-1": 38, "speed_km_per_s": 4.0, "lifetime_ps": 18, "percent_of_heat": 1.4}, {"branch": 2, "at": "q = (0, 2/19, 1/3)", "equivalent_wavevectors": 6, "frequency_cm-1": 24, "speed_km_per_s": 2.6, "lifetime_ps": 90, "percent_of_heat": 1.4}, {"branch": 3, "at": "q = (0, 0, 1/3)", "equivalent_wavevectors": 2, "frequency_cm-1": 31, "speed_km_per_s": 5.3, "lifetime_ps": 35, "percent_of_heat": 1.3}], "heat_capacity_weighted_anharmonic_linewidth_percent_of_frequency": 5.3, "cubic_forces_at_classical_thermal_displacements_percent_of_harmonic": 28, "four_phonon_percent_of_heat_carrying_phonons_scattering": 17, "tunnelling_percent_of_conductivity": 3}, "structure": {"cell": {"a": 3.834, "c": 19.059}, "sites": [["Sr", "3a", 0, 0, 0], ["Hg", "3b", 0, 0, 0.5], ["O", "6c", 0, 0, 0.3969]], "relaxed_in": "r²SCAN", "starting_structure": "a measured one from the Crystallography Open Database"}, "ground_state": {"method": "r²SCAN", "program": "dft", "energy_above_hull_meV_per_atom": 0, "magnetic_order": "none"}, "notes_on_the_results": {"notes": ["The conductivity would be 23% higher without four-phonon scattering, and 3% lower in the relaxation-time approximation.", "Our own correction for the longest sound waves, which phono3py's mesh samples poorly, gives 7% of the conductivity.", "The grains' walls are taken to scatter every phonon. The conductivity in grains includes 0.16 W/(m K) of tunnelling, which was calculated again with the walls' scattering added to the modes' widths. The values by axis within one grain include tunnelling.", "Tunnelling isn't calculated again for the mean values without four-phonon scattering and with one isotope of each element, but is held at 0.16 W/(m K).", "By the fitted force constants, the lowest optical mode at Γ is 94 cm⁻¹, moving the atoms mostly perpendicular to c, with 60% of its kinetic energy on Sr and 36% on Hg; and the lowest mode of the waves that double the cell, at q = (0, 0, 3/2), is 22 cm⁻¹, moving the atoms mostly perpendicular to c, with 72% of its kinetic energy on Sr and 28% on O. Under 40 cm⁻¹ the fit can be off by tens of cm⁻¹, and can hide a weak instability. A mode can be low because its atoms are heavy, so these shares needn't show which atom is held most loosely.", "At 600 K its phonons are strongly damped. Heat then also shifts their frequencies, which is left out, and can change the value by a third or more.", "A separate calculation of its harmonic spectrum, by frozen waves, found no imaginary mode at its own wavevectors.", "The remaining notes are on the crystal's structure and ground state.", "The crystal's relaxation began in space group P3_221 with 12 atoms in the primitive cell, and ended within 0.03 Å of the higher symmetry of space group R-3m."]}, "run_times": {"this_property": ["Drawing of randomly displaced supercells: 1 s on 4 vCPUs (Intel Xeon).", "r²SCAN single point, 112 runs: from 6 s (16 atoms, 2×2×2 k-mesh) to 35 s (32 atoms, 12 k-points) on 4 vCPUs (AMD EPYC), summing to 26 min.", "r²SCAN DFPT permittivity and Born charges with their ground state (4 atoms, 108 k-points, further k-points of its own for the field's response): 15 s on 4 vCPUs (AMD EPYC).", "phono3py and FourPhonon, phonon Boltzmann transport with three-phonon scattering and randomly sampled four-phonon processes, after a fit of force constants to given forces (4 atoms, 3,249 three-phonon q-points): 2.2 min on 16 vCPUs (AMD EPYC).", "Together these used 2.3 vCPU-hours."]}}